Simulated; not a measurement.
{"subject": "2H-MoTe₂ with Ta on 2% of the Mo sites (2.6×10²⁰ cm⁻³)", "series": ["Dopants on 2% of the Mo sites of 2H-MoTe₂ (2.6×10²⁰ cm⁻³)", "Ta on Mo in 2H-MoTe₂"], "host": {"name": "2H-MoTe₂", "space_group": "P6_3/mmc", "conventional_vectors_ang": {"a": [3.542, 0.0, 0.0], "b": [-1.771, 3.068, 0.0], "c": [0.0, 0.0, 14.181]}, "about": "Its lattice was relaxed beforehand in our DFT code, with r²SCAN+rVV10. It's the bulk layered crystal, and not a monolayer. Where the cell has several layers, only one holds a dopant.", "conduction_edge_at": "0.58 of the way from Γ to K", "valence_edge_at": "Γ"}, "cell": {"about": "One neutral dopant in a periodic cell with the undoped lattice, so the dopants form an ordered array, all of them substitutional, with no pairs, clusters or compensating defects. It doesn't show whether so much can be dissolved, or how much of it would be active in a real sample. In particular, one neutral dopant can't form a negative DX centre by taking another's electron.", "formula": "Mo49Te100Ta", "nearest_dopants_apart_ang": 14.2, "vectors_ang": [[0.0, 0.0, -14.181], [8.856, -15.338, 0.0], [-8.856, -15.338, 0.0]]}, "structure": {"method": "r²SCAN+rVV10 in VASP 6.6.1 (our patched build), on a k-mesh of 3×3×3, through Γ, with our own optimiser. PBEsol first relaxed 6 starts with no symmetry in a cell of 72 atoms: the dopant on its site, with its neighbours moved out or in, with a bond broken in either of two ways, and shaken. r²SCAN+rVV10 then relaxed the lowest few there, each with the symmetry that it nearly had, and the best once more with no symmetry and a bond stretched. The lowest, and up to three others that might be lower at this concentration, were then relaxed in this cell. A form with less symmetry is taken only if it's lower by about 0.03 eV. In r²SCAN+rVV10, a dopant whose valence differs from the replaced atom's began with a moment, and unless one is given lost it, or was lower without it. A hybrid's own relaxation, which wasn't run, might trap a carrier that this leaves free.", "site": "Mo site, beside 6 Te", "point_group": "-6m2", "keeps_the_site's_symmetry": true, "dopant's_move_ang": 0.0, "bonds_ang": ["Te 2.763", "Te 2.763", "Te 2.763", "Te 2.763", "Te 2.763", "Te 2.763"], "the_replaced_atom's_bonds_ang": ["Te 2.722", "Te 2.722", "Te 2.722", "Te 2.722", "Te 2.722", "Te 2.722"], "atoms_near_the_dopant_ang": ["Ta 0.000 0.000 0.000", "Te 0.000 2.086 1.813", "Te 0.000 2.086 -1.813", "Te -1.806 -1.043 1.813", "Te -1.806 -1.043 -1.813", "Te 1.806 -1.043 1.813", "Te 1.806 -1.043 -1.813", "Mo -1.794 -3.090 0.000", "Mo 1.779 3.099 0.000", "Mo 1.794 -3.090 0.000", "Mo 3.573 -0.008 0.000", "Mo -1.779 3.099 0.000", "Mo -3.573 -0.008 0.000"]}, "lattice_strain": {"no_result": "It's left out, as this cell's k-mesh is too coarse. "}, "bands": {"method": "Each method is a self-consistent run in VASP 6.6.1 (our patched build) on the structure above, with a Gaussian smearing of 0.08 eV and no spin–orbit coupling. Our own script unfolds its orbitals by projecting them on the host's Bloch states. A doped cell's band edge is where most of the weight of the host's edge state has gone, so the dopant's own states may lie in the gap beyond it. Where the dopant splits degenerate states, an edge or valley is the mean of those that fold onto one k-point of the cell. Changes are from the same cell with no dopant, and an edge's own shift is against the mean potential at the cores of the host's atoms beyond the dopant's neighbours. A share on an atom is that of the weight within all the atoms' spheres. Carriers count as free where over half of their orbital (or 35%, if that gives a whole number of them) lies on the host's few states nearest the edge, or nearly all on its nearest dozen, and the edge itself holds some. Two filled orbitals that share one such state evenly count as one. The plane waves reach 330 eV, with the PAW files Mo_sv, Ta_pv and Te_GW. The undoped host's Fermi surface for that many carriers comes from fine k-meshes of its primitive cell, in the same method, at 0 K, and gives the rigid bands' values. The unfolded band's shift and slope at 2 pairs of k-points then give the values with the dopant, and those with the same carriers in a uniform background in its place. Those points lie away from the array's Bragg planes, on HSE06's surface for the nearest of 0.5, 1, 2 or 3 carriers in the cell. An ordered array also slows an orbital just by mixing in the host's states that it folds nearby, as a random alloy wouldn't. So the slope is divided by that which the same mixture of up to 14 of the nearest would have in the rigid bands. The Fermi level and the edges keep the array's repulsion between those states, except among nearly level ones, whose mean is taken. The optical mass is ne²/ε₀ωp², with ωp unscreened, so a measured plasma edge lies lower by about √ε∞. It has no enhancement by phonons. None of these functionals has the carriers' dynamical screening, which narrows a real doped crystal's gap, and only the hybrid has part of their exchange. The absorption edge is the lowest vertical transition that the carriers don't block, whether or not it's allowed, with no excitons or band tails. The band that holds no carriers is taken to shift as its edge does. The array folds host states near the valence edge onto each other, and the dopant's self-consistent potential mixes them. The scattering potential is the root-mean-square matrix element between those that first become nearly level, about 0.10 eV from the edge and 1.08 Å⁻¹ apart, times the cell's volume. Where a second band is nearly level at the same wavevector, the mean includes the element with it too, which may be zero by symmetry. In the Born approximation the rate of scattering between them goes as its square. It isn't a mobility, and says nothing of scattering between other states. It's left out where the dopant mixes them strongly with further levels.", "known_error": "The masses missed our check against measured plasma energies: for 10 pairs of host and dopant, HSE06's median error was 32%, and the meta-GGAs' 19 to 34%. In HSE06, Mo in In₂O₃ got no mass, and counts as a miss. P in Ge was within 1%, Sn in In₂O₃ about 10% too light, C in GaAs 45% too heavy, and Nb in SrTiO₃ 65% too light. Two labs' masses for Al in ZnO themselves differ by a factor of 1.8. The rise of the absorption edge, or of the Fermi level over the valence edge, missed our check: for 10 donors in oxides and GaN, HSE06's was always above the measured one, by a median of 0.24 eV, or 82%, and the meta-GGAs' by 0.23 to 0.29 eV. It had the right order in 39 of the 41 pairs of one lab's samples that differ by over 0.05 eV. The gap's narrowing by carriers missed our check: for Si in β-Ga₂O₃ and Zn in GaAs, HSE06 gave only about 12% of that inferred from measurements, and the meta-GGAs about 5%. In our tests on F in ZnO and Al in Si, a cutoff of 620 eV with finer grids moved the meta-GGAs' change of gap, Fermi level and mass by at most 1%. For Al in 54 atoms of Si, a finer k-mesh moved HSE06's by 3%, 1% and under 1%. The array's shape matters. For 147 dopants in two shapes of cell, scaled to one concentration, r²SCAN's change of gap differed by a median of 0.012 eV (28% of it), and for one in ten by over 0.04 eV, or more than its own size. Between two shapes of cell, for 120 donors and acceptors in r²SCAN, the dopant's effect on the Fermi level differed by a median of 0.006 eV (2% of its depth), and for one in ten by over 0.04 eV (9%). Its effect on the mass differed by under 4% of the mass for nine in ten. ", "r²SCAN, a meta-GGA": {"k_mesh": "3×3×3, through Γ", "spin": "It was run without spin.", "outcome": "Each dopant gives 1 free hole to the host's valence band, or 2.6×10²⁰ cm⁻³.", "undoped_gap_eV": 0.879, "gap_change_eV": -0.015, "conduction_edge": {"shift_eV": 0.013, "weight_kept_percent": 99, "on_the_dopant_percent": 0.4}, "valence_edge": {"shift_eV": 0.028, "weight_kept_percent": 95, "on_the_dopant_percent": 2.0}, "next_valleys": [{"band": "conduction", "at": "K", "from_the_edge_when_undoped_eV": 0.138, "change_eV": 0.004}, {"band": "valence", "at": "K", "from_the_edge_when_undoped_eV": 0.071, "change_eV": -0.019}], "free_holes": {"with_the_dopant": {"fermi_level_below_the_valence_edge_eV": 0.082, "fermi_level_below_the_conduction_edge_eV": 0.946, "optical_mass_in_electron_masses": 1.38, "unscreened_plasma_energy_eV": 0.51}, "undoped_in_a_uniform_background": {"gap_change_eV": 0.003, "fermi_level_below_the_valence_edge_eV": 0.096, "optical_mass_in_electron_masses": 1.3, "unscreened_plasma_energy_eV": 0.525}, "undoped_with_rigid_bands": {"fermi_level_below_the_valence_edge_eV": 0.097, "optical_mass_in_electron_masses": 1.29, "optical_mass_by_axis": {"across c": 1.14, "along c": 1.77}, "unscreened_plasma_energy_eV": 0.526, "states_at_the_fermi_level_per_eV_cm3": 5.3e+21}, "rigid_bands'_change_with_spin_orbit_coupling": {"fermi_level's_depth_eV": -0.013, "optical_mass_percent": -10}}, "band_at_the_fermi_surface": {"slope_over_the_undoped_band's": 0.94, "at_each_pair_of_k_points": [0.94, 0.94], "with_only_the_seven_nearest_put_down_to_the_array": 0.93, "with_the_array's_own_slowing": 0.72, "weight_kept_percent": 79, "on_the_dopant_percent": 3.6, "mostly_in_its_shell": "d", "on_the_replaced_atom_when_undoped_percent": 1.4}, "scattering_potential_for_holes_eV_ang3": 30.0}, "TASK, a meta-GGA made for band gaps": {"k_mesh": "3×3×3, through Γ", "spin": "It was run without spin.", "outcome": "Each dopant gives 1 free hole to the host's valence band, or 2.6×10²⁰ cm⁻³.", "undoped_gap_eV": 1.086, "gap_change_eV": -0.022, "conduction_edge": {"shift_eV": 0.012, "weight_kept_percent": 98, "on_the_dopant_percent": 0.3}, "valence_edge": {"shift_eV": 0.034, "weight_kept_percent": 94, "on_the_dopant_percent": 2.3}, "next_valleys": [{"band": "conduction", "at": "K", "from_the_edge_when_undoped_eV": 0.026, "change_eV": 0.006}, {"band": "valence", "at": "K", "from_the_edge_when_undoped_eV": 0.038, "change_eV": -0.015}], "free_holes": {"with_the_dopant": {"fermi_level_below_the_valence_edge_eV": 0.074, "fermi_level_below_the_conduction_edge_eV": 1.138, "optical_mass_in_electron_masses": 1.18, "unscreened_plasma_energy_eV": 0.55}, "undoped_in_a_uniform_background": {"gap_change_eV": 0.002, "fermi_level_below_the_valence_edge_eV": 0.09, "absorption_edge's_rise_eV": 0.056, "optical_mass_in_electron_masses": 1.1, "unscreened_plasma_energy_eV": 0.571}, "undoped_with_rigid_bands": {"fermi_level_below_the_valence_edge_eV": 0.09, "absorption_edge's_rise_eV": 0.055, "optical_mass_in_electron_masses": 1.09, "optical_mass_by_axis": {"across c": 0.931, "along c": 1.68}, "unscreened_plasma_energy_eV": 0.572, "states_at_the_fermi_level_per_eV_cm3": 5.7e+21}}, "band_at_the_fermi_surface": {"slope_over_the_undoped_band's": 0.93, "at_each_pair_of_k_points": [0.92, 0.93], "with_only_the_seven_nearest_put_down_to_the_array": 0.9, "with_the_array's_own_slowing": 0.65, "weight_kept_percent": 71, "on_the_dopant_percent": 4.4, "mostly_in_its_shell": "d", "on_the_replaced_atom_when_undoped_percent": 1.4}, "scattering_potential_for_holes_eV_ang3": 36.0, "notes": ["It's given no absorption edge with the dopant, since the conduction band wasn't followed at that transition's k-point."]}, "LAK, a meta-GGA made for gaps and bonding": {"k_mesh": "3×3×3, through Γ", "spin": "It was run without spin.", "outcome": "Each dopant gives 1 free hole to the host's valence band, or 2.6×10²⁰ cm⁻³.", "undoped_gap_eV": 0.942, "gap_change_eV": -0.017, "conduction_edge": {"shift_eV": 0.013, "weight_kept_percent": 99, "on_the_dopant_percent": 0.4}, "valence_edge": {"shift_eV": 0.031, "weight_kept_percent": 94, "on_the_dopant_percent": 2.0}, "next_valleys": [{"band": "conduction", "at": "K", "from_the_edge_when_undoped_eV": 0.171, "change_eV": 0.004}, {"band": "valence", "at": "K", "from_the_edge_when_undoped_eV": 0.025, "change_eV": -0.013}], "free_holes": {"with_the_dopant": {"fermi_level_below_the_valence_edge_eV": 0.068, "fermi_level_below_the_conduction_edge_eV": 0.992, "optical_mass_in_electron_masses": 1.21, "unscreened_plasma_energy_eV": 0.544}, "undoped_in_a_uniform_background": {"gap_change_eV": 0.0, "fermi_level_below_the_valence_edge_eV": 0.081, "optical_mass_in_electron_masses": 1.14, "unscreened_plasma_energy_eV": 0.561}, "undoped_with_rigid_bands": {"fermi_level_below_the_valence_edge_eV": 0.081, "optical_mass_in_electron_masses": 1.13, "optical_mass_by_axis": {"across c": 0.969, "along c": 1.72}, "unscreened_plasma_energy_eV": 0.562, "states_at_the_fermi_level_per_eV_cm3": 5.9e+21}}, "band_at_the_fermi_surface": {"slope_over_the_undoped_band's": 0.94, "at_each_pair_of_k_points": [0.94, 0.94], "with_only_the_seven_nearest_put_down_to_the_array": 0.92, "with_the_array's_own_slowing": 0.68, "weight_kept_percent": 73, "on_the_dopant_percent": 3.8, "mostly_in_its_shell": "d", "on_the_replaced_atom_when_undoped_percent": 1.4}, "scattering_potential_for_holes_eV_ang3": 31.0}, "no_result": {"HSE06": "It wasn't run in this cell."}, "agreement": "The methods agree on the number of free carriers. At the undoped lattice the gap narrows in r²SCAN, TASK and LAK. Against the rigid bands', the optical mass changes by no more than 8% in r²SCAN and LAK, and rises in TASK. That difference may be due to the correction for the array, rather than to the functionals."}, "run_times": ["PBEsol relaxation of a doped cell in VASP, 6 runs (72 atoms): 772 to 1,852 s each on 16 vCPUs (AMD EPYC, Intel Xeon).", "r²SCAN+rVV10 relaxation of a doped cell in VASP, 3 runs (72 to 150 atoms): 1,416 to 4,924 s each on 32 vCPUs (AMD EPYC).", "r²SCAN bands of the doped cell in VASP (150 atoms): 3,649 s on 32 vCPUs (AMD EPYC).", "r²SCAN bands of the undoped cell in VASP (150 atoms): 2,387 s on 32 vCPUs (AMD EPYC).", "r²SCAN bands of the undoped cell with carriers in a uniform background in VASP (150 atoms): 3,092 s on 32 vCPUs (AMD EPYC).", "TASK bands of the doped cell in VASP (150 atoms): 2,580 s on 32 vCPUs (AMD EPYC).", "TASK bands of the undoped cell in VASP (150 atoms): 3,473 s on 32 vCPUs (AMD EPYC).", "TASK bands of the undoped cell with carriers in a uniform background in VASP (150 atoms): 3,536 s on 32 vCPUs (AMD EPYC).", "LAK bands of the doped cell in VASP (150 atoms): 3,608 s on 32 vCPUs (Intel Xeon).", "LAK bands of the undoped cell in VASP (150 atoms): 2,995 s on 32 vCPUs (AMD EPYC).", "LAK bands of the undoped cell with carriers in a uniform background in VASP (150 atoms): 2,896 s on 32 vCPUs (Intel Xeon).", "r²SCAN+rVV10 stress of the doped cell in VASP (150 atoms): 8,486 s on 32 vCPUs (AMD EPYC).", "r²SCAN+rVV10 stress of the undoped cell in VASP (150 atoms): 5,541 s on 32 vCPUs (AMD EPYC)."]}